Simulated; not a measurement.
{"title": "On Ni(111) with an adatom, one Ni atom takes 2 CO", "sort": "ligands on a metal's adatom", "process": "A model of a step in thermal atomic layer etching. Materials and reagents are varied systematically, so this pair needn't be a known or workable etch.", "surface": "Ni(111) with an adatom. The reacting atom is the added Ni. It starts with 3 Ni as neighbours.", "notation": "Each energy is that of its equation's right side less the left, so it's negative where energy is released. What isn't in square brackets is a gas.", "series": [{"series": "On metals with an adatom, a metal atom takes 2 CO", "what_changes": "the surface", "here": "Ni(111) with an adatom"}, {"series": "On a face-centred cubic metal's (111) face with an adatom, a metal atom takes 2 CO", "what_changes": "the metal", "here": "Ni"}, {"series": "On Ni(111) with an adatom, one Ni atom takes one CO after another", "what_changes": "their number", "here": 2}], "method": {"slab": "The slab was cut from the crystal at r²SCAN+rVV10's lattice, with 3 atomic layers, of which the lowest is held at the bulk's places. One further atom sits where the crystal would go on. For this record DFT relaxed all but the 25 held atoms of the slab's 76 (Ni₇₆), in a periodic cell of 12.25 by 12.25 Å at 60° (1.30 nm²) that is 25 Å high.", "dft": "Plane-wave PAW DFT in our DFT code, with a cutoff of 570 eV (around which the plane waves fade out), a 3×3 mesh of k-points centred on Γ, Gaussian smearing of 0.1 eV and a dipole correction. Each gas is one molecule in a box, at the same cutoff. Structures were converged on r²SCAN+rVV10's own forces, to 0.03 eV/Å unless a doubt says otherwise, by our optimiser, in which a learned potential only chooses the next point. Each energy is then a single point with a search for lower electronic states, magnetic ones included. That search keeps the metal's magnetic order.", "search": "Each changed surface was searched with the potential PET-MAD-S 1.6, learned from r²SCAN without spin, with D3(BJ) added, in 144 to 192 relaxations from random starts, short hot dynamics and ligands placed anew. The lowest forms were then annealed and ranked again by a second learned potential, for further starts. Only forms in which every ligand is whole and bonded to the reacting atom, and no other metal atom has moved by over 1.6 Å, were counted. Each ligand also had to be no more than 0.3 Å further from the adatom than from the terrace. Molecules' shapes and spins were searched with the learned potential OrbMol-v2. DFT relaxed the lowest one or few of each, and its own lowest is given. A lower form may exist.", "crystal": "The bulk crystal is Ni in the space group Fm-3m, relaxed in r²SCAN+rVV10, with a 23×23×23 mesh of k-points."}, "known_errors": ["This sort of step hasn't been checked against measurements on surfaces.", "A search with twice the effort and another seed led DFT to a form of one of the changed surfaces over 0.1 eV lower in 11 of 46 repeated cases (by up to 1.33 eV). Those repeats were made without any deeper search. On halides, slabs with 1.5 to 2.1 times the atoms changed 12 cases' energies by 0.076 eV on average (2.1% of their mean size), and by at most 0.22. VASP, on the same structures and where it found the same total moments, changed 26 cases' energies by 0.035 eV on average (1.3% of their mean size), and by at most 0.18. A finer k-mesh changed 24 cases' energies by 0.007 eV on average (0.2% of their mean size), and by at most 0.08.", "Molecules and crystals passed our check of the changes between like cases, against measured or tabulated enthalpies, which include the vibrations that these energies lack. r²SCAN+rVV10's mean errors, with their shares of the enthalpies' mean size, were 0.17 eV (5%) for 19 sublimations of halides, 0.10 eV (9%) for 13 gaseous dimers and adducts, 0.31 eV (33%) for 9 gas reactions that each exchange two to four F for Cl (half of it from InF₃ alone) and 0.33 eV (35%) for 4 reactions that form gaseous acetylacetonates. In the first two groups its values mostly lie above the enthalpies. On r²SCAN+rVV10's structures the four shares were 4, 8, 50 and 52% in HSE06-D3(BJ); 11, 10, 39 and 46% in rev-vdW-DF2; 43, 42, 41 and 53% in RPBE; 4, 5, 35 and 24% in ωB97M-V.", "No carbonyl was checked against measurements, and these methods may all bind CO far too strongly. The hybrids bind two CO to gaseous CoCl₂, NiCl₂ and CuCl 24 to 59% more weakly than r²SCAN+rVV10 does.", "Energies are electronic ones, extrapolated to no smearing, with no zero-point, thermal or entropy terms and no spin–orbit coupling. They hold for this slab and coverage, and the slab's size wasn't varied for this case.", "These are differences between minima. No barrier was calculated, nor any decomposition of the ligands, and each gas is the one written molecule, though some would condense or form larger ones."], "values": [{"quantity": "energy to take up the last ligand", "definition": "[the surface with 1 CO on its Ni atom] + CO → [the surface with 2 CO on its Ni atom]", "eV": {"r²SCAN+rVV10": -2.25, "rev-vdW-DF2": -2.14, "RPBE": -1.48}}, {"quantity": "energy for the atom to leave with its ligands", "definition": "[the surface with 2 CO on its Ni atom] → [the surface without its Ni atom] + Ni(CO)₂", "eV": {"r²SCAN+rVV10": 3.26, "rev-vdW-DF2": 2.81, "RPBE": 1.4}}, {"quantity": "energy of the whole removal from this site", "definition": "[the starting surface] + 2 CO → [the surface without its Ni atom] + Ni(CO)₂", "eV": {"r²SCAN+rVV10": -0.96, "rev-vdW-DF2": -1.09, "RPBE": -1.21}}, {"quantity": "energy of the whole removal from the bulk crystal", "definition": "[one Ni atom's share of the bulk crystal] + 2 CO → Ni(CO)₂", "eV": {"r²SCAN+rVV10": 0.34, "rev-vdW-DF2": 0.05, "RPBE": -0.22}}], "notes": ["With 1 CO, a CO is bound side-on, by its O too.", "With 2 CO, a CO is bound side-on, by its O too."], "states": {"about": "All of these are r²SCAN+rVV10's, unless a key names another method. An atom's number is its place in the cell, and a bonded neighbour is any atom within about 1.3 times the sum of the covalent radii. Atoms' moments are Hirshfeld's. Where a molecule has no bound empty level, its LUMO is a state of its box. A d band's centre is taken from 10 eV below the Fermi level to 5 eV above. The dipole is the whole cell's, and is positive where its positive end is on top. Numbers differ from state to state. Positions are those of the reacting atom, its ligands and their bonded neighbours, or of the atoms around a vacancy, with the vacuum along +z.", "each": [{"state": "the starting surface", "formula": "Ni₇₆", "bonded_neighbours_Å": {"Ni76": "Ni68 2.29, Ni63 2.29, Ni64 2.29"}, "bonds_that_tie_it_to_the_surface_Å": {"Ni76": [2.29, 2.29, 2.29]}, "bader_charges_e": {"Ni76": 0.11}, "moments_muB": {"cell": 57.76, "Ni76": 0.97}, "work_function_eV": 4.6, "d_band_centres_from_the_fermi_level_eV": {"Ni76": -1.44}, "cell's_moment_by_method_muB": {"r²SCAN+rVV10": 57.8, "rev-vdW-DF2": 52.6, "RPBE": 52.8}, "dipole_e_Å": 0.22, "positions_Å": "Ni63 7.34 4.24 9.96; Ni64 9.81 4.24 9.96; Ni68 8.58 6.38 9.96; Ni76 8.57 4.95 11.76"}, {"state": "the surface with 1 CO on its Ni atom", "formula": "Ni₇₆CO", "other_starts_relaxed_by_dft_lie_higher_by_eV": [0.0, 0.0, 0.11, 0.15], "bonded_neighbours_Å": {"Ni76": "C77 1.96, O78 2.04, Ni63 2.26, Ni68 2.37, Ni64 2.37"}, "bonds_that_tie_it_to_the_surface_Å": {"Ni76": [2.26, 2.37, 2.37]}, "ligands'_bonds_to_metal_atoms_Å": ["CO: C77–Ni64 2.09, C77–Ni68 2.09, C77–Ni69 1.82, C77–Ni76 1.96, O78–Ni76 2.04"], "rise_from_its_starting_place_Å": 0.05, "bader_charges_e": {"Ni76": 0.36, "C77": 0.51, "sum over the ligands": -0.63}, "moments_muB": {"cell": 57.3, "Ni76": 0.75, "C77": -0.06}, "work_function_eV": 4.84, "d_band_centres_from_the_fermi_level_eV": {"Ni76": -1.64}, "dipole_e_Å": 0.05}, {"state": "the surface with 2 CO on its Ni atom", "formula": "Ni₇₆C₂O₂", "other_starts_relaxed_by_dft_lie_higher_by_eV": [0.0, 0.0], "bonded_neighbours_Å": {"Ni76": "C79 1.94, C77 2.15, O78 2.01, O80 2.05, Ni68 2.29, Ni64 2.37, Ni63 2.45"}, "bonds_that_tie_it_to_the_surface_Å": {"Ni76": [2.29, 2.37, 2.45]}, "ligands'_bonds_to_metal_atoms_Å": ["CO: C77–Ni68 1.96, C77–Ni69 1.93, C77–Ni73 1.91, C77–Ni76 2.15, O78–Ni76 2.01", "CO: C79–Ni59 1.85, C79–Ni63 1.99, C79–Ni64 2.22, C79–Ni76 1.94, O80–Ni76 2.05"], "rise_from_its_starting_place_Å": 0.07, "bader_charges_e": {"Ni76": 0.58, "C77": 0.49, "C79": 0.49, "sum over the ligands": -1.29}, "moments_muB": {"cell": 56.13, "Ni76": 0.62, "C77": -0.07, "C79": -0.05}, "work_function_eV": 5.15, "d_band_centres_from_the_fermi_level_eV": {"Ni76": -1.69}, "cell's_moment_by_method_muB": {"r²SCAN+rVV10": 56.1, "rev-vdW-DF2": 49.4, "RPBE": 50.0}, "dipole_e_Å": -0.17, "positions_Å": "Ni59 8.57 2.12 10.05; Ni63 7.36 4.25 10.05; Ni64 9.82 4.22 9.96; Ni68 8.55 6.42 9.91; Ni69 11.02 6.38 10.03; Ni73 9.80 8.48 10.08; Ni76 8.74 5.20 11.83; C77 9.75 7.04 11.33; O78 9.68 6.83 12.55; C79 8.43 3.32 11.45; O80 8.52 3.34 12.67"}, {"state": "CO", "formula": "CO", "bader_charges_e": {"C1": 1.21}}, {"state": "the surface without its Ni atom", "formula": "Ni₇₅", "moments_muB": {"cell": 57.36}, "work_function_eV": 4.89, "dipole_e_Å": 0.0}, {"state": "Ni(CO)₂", "formula": "NiC₂O₂", "other_starts_relaxed_by_dft_lie_higher_by_eV": [0.0], "bonded_neighbours_Å": {"Ni1": "C4 1.73, C2 1.73"}, "bader_charges_e": {"Ni1": 0.45, "C2": 0.95, "C4": 0.95}, "homo_lumo_gap_eV": {"r²SCAN+rVV10": 2.53}, "positions_Å": "Ni1 8.25 7.35 8.19; C2 9.64 7.85 9.10; O3 10.53 8.35 9.62; C4 7.12 8.03 7.07; O5 6.48 8.64 6.35"}]}, "run_times": ["r²SCAN+rVV10 relaxation in our DFT code, with the learned potential PET-MAD choosing the steps, 11 runs (75 to 80 atoms): 393 to 2,742 s each on 32 vCPUs (AMD EPYC, Intel Xeon).", "r²SCAN+rVV10 single point in our DFT code, with a search for lower electronic states, 11 runs (75 to 80 atoms): 410 to 881 s each on 32 vCPUs (AMD EPYC, Intel Xeon).", "rev-vdW-DF2 single point in our DFT code, with a search for lower electronic states, 4 runs (75 to 80 atoms): 137 to 300 s each on 32 vCPUs (AMD EPYC, Intel Xeon).", "RPBE single point in our DFT code, with a search for lower electronic states, 4 runs (75 to 80 atoms): 139 to 286 s each on 32 vCPUs (AMD EPYC, Intel Xeon).", "search for low forms with the learned potential PET-MAD and D3(BJ), 3 runs (75 to 80 atoms): 1,270 to 1,508 s each on 16 vCPUs (AMD EPYC).", "anneals by molecular dynamics, and relaxations with a learned potential, and not DFT, 3 runs (75 to 80 atoms): 90 to 129 s each on one shared H100.", "search for a molecule's low forms with the learned potential OrbMol-v2, 2 runs (3 to 5 atoms): 7 to 27 s each on 8 vCPUs (AMD EPYC).", "r²SCAN+rVV10 relaxation of a molecule in our DFT code, with the learned potential OrbMol-v2 choosing the steps, 4 runs (2 to 5 atoms): 11 to 196 s each on 16 vCPUs (AMD EPYC).", "r²SCAN+rVV10 single point of a molecule in our DFT code, with a search for lower electronic states, 3 runs (2 to 5 atoms): 36 to 98 s each on 8 vCPUs (AMD EPYC).", "rev-vdW-DF2 single point of a molecule in our DFT code, with a search for lower electronic states, 2 runs (2 to 5 atoms): 18 to 24 s each on 8 vCPUs (AMD EPYC).", "RPBE single point of a molecule in our DFT code, with a search for lower electronic states, 2 runs (2 to 5 atoms): 11 to 14 s each on 8 vCPUs (AMD EPYC).", "r²SCAN+rVV10 single point of the bulk crystal in our DFT code, with a search for lower electronic states (1 atoms): 4 s on 16 vCPUs (AMD EPYC).", "rev-vdW-DF2 single point of the bulk crystal in our DFT code, with a search for lower electronic states (1 atoms): 5 s on 16 vCPUs (AMD EPYC).", "RPBE single point of the bulk crystal in our DFT code, with a search for lower electronic states (1 atoms): 5 s on 16 vCPUs (AMD EPYC)."]}